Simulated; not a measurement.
{"formula": "MgB9N", "space_group": "R-3m", "property": "vacancy", "of": {"defect": "Mg vacancy", "charge": 0}, "method": {"name": "r²SCAN supercell, relaxed in a fixed cell", "program": "dft", "known_error": "In 25 pure metals the vacancy's energy was 0.3 eV from the measured one on average and up to 1.1 eV off, and five vacancies other than O's in compounds with a gap were 0.2 to 1.1 eV too low; no alloy or metallic compound was checked, and of magnetic compounds only two oxides, whose O vacancies were 0.3 and 0.9 eV too high."}, "notes": ["It is in a supercell of 132 atoms that repeats every 10.7 Å.", "In the compound the chemical potential of Mg is at most its element's, and wherever it is lower, the vacancy costs less by as much.", "This functional tends to spread holes that may really be localised, with a distortion and a deep level, and no starting structure was made to localise one.", "Only the neutral defect was calculated, though in a crystal with a gap a charged one may cost less.", "The remaining notes are on the crystal's structure and ground state.", "The gap in r²SCAN is typically 20 to 30% too narrow, by our tests."], "caution": "Some of these results are doubtful; see the notes after them.", "structure": {"cell": {"a": 5.478, "c": 19.987}, "sites": [["Mg", "6c", 0, 0, 0.1959], ["B", "18h", 0.1059, 0.8941, 0.5361], ["B", "18h", 0.1078, 0.8922, 0.0676], ["B", "18h", 0.1562, 0.8438, 0.6827], ["N", "6c", 0, 0, 0.3004]], "relaxed_in": "r²SCAN", "starting_structure": "a measured one from the Crystallography Open Database"}, "values": {"formation_energy_with_its_atom_put_in_its_element_eV": 3.0, "the_same_with_no_atom_moved_eV": 3.65, "element_as": "hcp Mg (space group P6_3/mmc)", "change_of_net_moment_muB": null}, "ground_state": {"method": "r²SCAN", "program": "dft", "energy_above_hull_meV_per_atom": 0, "magnetic_order": "none"}, "notes_on_the_results": {"notes": ["Relaxing moves the nearest atom, N, by 0.17 Å outwards.", "The crystal's gap in r²SCAN is 1.89 eV, and the vacancy leaves 1.0 empty states in it, about 0.3 eV above the valence band, and 1.0 holes in the valence band or near it. Electrons or holes crowd the band of so small a cell, and an estimate of that, 0.14 eV, has been taken off the energy. Even so, the vacancy's energy can lie 0.5 eV from a lone one's.", "A learned potential (PET-OMat) gave DFT its first guess, and found no other low minimum by pushing the atoms around this vacancy. From the undistorted crystal, DFT reached the same energy.", "The net moment changed by 0.83 μB, which can't be trusted, since so small a cell shares the vacancy's electrons or holes between the two spins."]}, "run_times": {"this_property": ["The learned potential PET-OMat, relaxations of a supercell with a vacancy (131 atoms, 1 defect position): 70 s on 16 vCPUs (AMD EPYC).", "r²SCAN relaxation in a fixed cell, 5 runs (8 k-points): from 2.9 min (132 atoms, 4 steps) to 8.8 min (131 atoms, 11 steps) on 16 vCPUs, summing to 27 min.", "r²SCAN single point, 6 runs (131 atoms, spin-polarised): from 55 s (8 k-points) to 2.2 min (18 k-points) on 16 vCPUs (AMD EPYC), summing to 8.1 min.", "r²SCAN single point, 2 runs (22 atoms): 6 s (108 k-points) and 10 s (48 k-points) on 4 vCPUs (AMD EPYC).", "Together these used 9.7 vCPU-hours.", "Its runs, timed or not, include those on the perfect crystal, but not any shared ones behind its element's energy."]}}